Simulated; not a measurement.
{"formula": "Sr2Pt(OH)8", "space_group": "P2_1/c", "property": "point defect", "of": {"defect": "Li on Sr's site"}, "method": {"name": "HSE06 supercell at one k-point, with the atoms held where r²SCAN left them after a search in PBEsol, and corrected for its size", "program": "VASP 6.6.1, with our DFT code for the band gap and the permittivities, and pydefect 0.10.1 for the correction", "known_error": "Only two deep acceptors' levels were checked, which were 0.06 and 0.13 eV deeper than measured; it binds localised holes less deeply than our study in r²SCAN, by up to 2 eV in the widest gaps."}, "notes": ["Charges from +1 to −1 were calculated, in a supercell of 114 atoms whose images lie 10.0 Å apart. There, at one mean-value k-point, away from Γ, VASP relaxed eight defect structures with PBEsol, and then, with r²SCAN, the best at each charge that the defect held. A relaxation stops, often at its first step in the second functional, once it is predicted to gain under 4 meV more in the first or 8 meV in the second, and that gain is counted. One that runs out of steps may have up to 50 meV left. The size correction (after Kumagai and Oba) uses a static permittivity of 6.8 to 9.0 by axis.", "Only the nearest neighbours are listed, so longer bonds may be left out.", "In such a compound of Pt, HSE06's gap may be too wide as well as too narrow, and the levels' depths err with it.", "The remaining notes are on the crystal's structure and ground state.", "In our tests on compounds of Rh, Ir, Pd, Pt or Au with oxygen or a halogen, the gap in r²SCAN was typically 30 to 50% narrower than HSE06's, which may itself be too wide."], "caution": "Some of these results are doubtful; see the notes after them.", "structure": {"cell": {"a": 5.973, "b": 11.013, "c": 5.987, "beta": 113.07}, "sites": [["Sr", "4e", 0.2726, 0.1277, 0.6049], ["Pt", "2a", 0, 0, 0], ["O", "4e", 0.0173, 0.1691, 0.8747], ["O", "4e", 0.118, 0.5616, 0.2478], ["O", "4e", 0.3471, 0.0263, 0.2354], ["O", "4e", 0.4423, 0.7298, 0.4725], ["H", "4e", 0.1471, 0.6924, 0.734], ["H", "4e", 0.2398, 0.6253, 0.3354], ["H", "4e", 0.3643, 0.7396, 0.0751], ["H", "4e", 0.4106, 0.0872, 0.1586]], "relaxed_in": "r²SCAN", "starting_structure": "a calculated one from the Materials Project"}, "values": {"host_band_gap_eV": 4.57, "stable_charges": [0, -1], "further_charges_may_be_stable": true, "transition_levels": [{"charges": "0/-1", "above_valence_band_eV": 0.92, "below_conduction_band_eV": 3.65}]}, "ground_state": {"method": "r²SCAN", "program": "our DFT code", "energy_above_hull_meV_per_atom": 0, "magnetic_order": "none"}, "notes_on_the_results": {"notes": ["VASP then ran HSE06 on two of the defect's structures and on the perfect cell, with the atoms held. Those are the states that were stable in r²SCAN or might become so, and the hybrid hasn't tested any other charge. The valence-band top is the perfect cell's highest level, moved by r²SCAN's step from its k-point to the true top, and the gap of 4.6 eV is HSE06's by our DFT code. These values leave out spin–orbit coupling, which narrows the ground state's gap by 0.02 eV.", "As the Fermi level rises through the gap, the defect's charge goes from 0 to −1. (0/−1) lies 0.92 eV above the valence-band top and 3.65 eV below the conduction-band bottom. No positive state was found to be stable in the gap (but no starting structure put a second hole into the first one's distortion).", "Counting from the valence-band top, the study from r²SCAN's energies, in the same gap, has (0/−1) at 1.50 eV. That study's energy at a charge of 0 isn't plain r²SCAN's, whose self-interaction tends to spread a carrier. The trapped hole's energy is taken from its orbital, as calculated in the same structure without that carrier.", "At a charge of −1, it has 4 O at 1.97 to 2.77 Å and 2 H at 2.59 to 3.13 Å, where Sr had 8 O at 2.49 to 2.75 Å and 3 H at 2.69 to 3.04 Å (of which 4 O are now 2.94 to 3.37 Å away and 1 H is now 2.90 Å away), and lies 0.8 Å off the site, and one H atom has moved 1.2 Å towards the defect's site. At a charge of 0, with one unpaired electron and 86% of the atoms' spin on one Pt and one O, it has 4 O at 1.97 to 2.73 Å and 2 H at 2.57 to 2.80 Å, where Sr had 8 O at 2.49 to 2.75 Å and 3 H at 2.69 to 3.04 Å (of which 4 O are now 2.89 to 3.35 Å away and 1 H is now 3.40 Å away), and lies 0.8 Å off the site, and one H atom has moved 1.3 Å towards the defect's site.", "At a charge of 0, HSE06 leaves a force of 0.9 eV/Å, net of any in the perfect cell, on an atom, so that state might gain up to some tenths of an eV by relaxing. With self-interaction taken out, the study in r²SCAN traps a hole 1.50 eV from the valence-band top, at a charge of 0. Methods can differ by half an eV or more on such a carrier, even on one structure."]}, "run_times": {"this_property": ["Our DFT code, r²SCAN single point (38 atoms, 24 k-points): 15 s on 4 vCPUs (Intel Xeon).", "Our DFT code, HSE06 single point with band energies (38 atoms, 18 k-points, bands at 4 k-points): 2.6 min on 16 vCPUs (Intel Xeon).", "Our DFT code, r²SCAN single point with band energies (38 atoms, 60 k-points, bands at 4 k-points): 21 s on 16 vCPUs (Intel Xeon).", "Our DFT code, r²SCAN DFPT Γ-point phonons, permittivity and Born charges with their ground state (38 atoms, 24 k-points, further k-points of its own for the field's response): 82 s on 16 vCPUs (Intel Xeon).", "pydefect, finite-size charge corrections, 29 runs: 2 to 7 s each on 4 vCPUs, summing to 81 s.", "Its runs, timed or not, include those on the perfect crystal, and the semilocal search for the defect's structures."]}}